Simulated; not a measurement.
{"formula": "NaPb3", "space_group": "Pm-3m", "property": "optical response and colour of a metal", "method": {"name": "r²SCAN", "program": "dft", "known_error": "In our tests on 21 metals, its reflectance near 633 nm missed the measured one by 4 percentage points in the median, but by 19 to 28 in copper, TiN and AuAl₂, and in an earlier test by 38 in VN."}, "notes": ["The spectrum is that of independent particles, without local fields or spin–orbit coupling. The free electrons' damping isn't calculated, but taken as 0.1 eV. The transitions between bands are smeared by 0.1 eV, and their lifetimes, which would smooth peaks and dips, are left out.", "A reflectance is a flat surface's at normal incidence, and the colour is that of its mirror reflection in daylight. They and ε are means over polarisations. The film is free-standing and has that mean ε, and the sunlight is AM1.5G. The sphere is far smaller than the wavelength, and a value for a range is a mean over photon energy.", "The lowest plasmon is taken as the first energy at which ε₁ rises through zero with an ε₂ under 2, or under 5 if that zero is sharp. The strongest peak of energy loss can lie far higher. Over 8 eV ε₁ often grazes zero, so the plasmon can be many eV wide, and another zero could have counted. Its energy hasn't been tested against measurement."], "values": {"unscreened_plasma_energy_of_free_electrons_eV": 7.21, "lowest_plasmon_eV": 12.19, "interband_onset_eV": null, "reflectance_percent": {"450 nm": 79, "550 nm": 84, "633 nm": 85, "650 nm": 85}, "permittivity_at_633_nm": {"ε1": -32, "ε2": 18}, "interband_ε2": {"0.5 eV": 38, "0.75 eV": 47, "1 eV": 38, "1.25 eV": 38, "1.5 eV": 51, "2 eV": 16, "3 eV": 4.9, "5 eV": 4.8}, "plasmonic_quality_−ε1/ε2_at_633_nm": 1.8, "colour_CIELAB": {"L*": 93, "a*": 0, "b*": 3, "C*": 3}, "sunlight_absorbed_by_an_opaque_piece_percent": 19, "daylight_through_a_10_nm_film_percent": 21, "absorption_of_a_small_sphere_in_water_um2_per_um3": {"400 to 700 nm": 8.6, "700 to 1350 nm": 2.5}, "mean_interband_ε2_from_800_to_2500_nm": 42}, "structure": {"cell": {"a": 4.895}, "sites": [["Na", "1a", 0, 0, 0], ["Pb", "3c", 0, 0.5, 0.5]], "relaxed_in": "r²SCAN", "starting_structure": "a measured one from the Crystallography Open Database"}, "ground_state": {"method": "r²SCAN", "program": "dft", "energy_above_hull_meV_per_atom": 0, "magnetic_order": "none"}, "notes_on_the_results": {"notes": ["With the transitions between bands, the lowest plasmon lies at 12.19 eV, where the mean ε₁ rises through zero and ε₂, with the free electrons' part, is 0.35.", "Up to 8 eV, the mean ε₂ of the transitions between bands has local peaks of 51 at 0.7 eV, 52 at 1.5 eV and 5.9 at 4.8 eV. It is already over 1 at 0.3 eV, the lowest energy that is looked at, so no onset is given. A clear window, in which it stays under 1 just above the plasmon, is looked for only where the plasmon lies under 5 eV.", "Between 0.5 and 5 eV, a small sphere of it in water absorbs with its most prominent peak at 4.12 eV, where its cross-section for each volume is 257 μm² per μm³ and ε is −3.7 + 1.7i. The sphere's plasmon needs ε₁ near −3.5 and a small ε₂.", "The remaining notes are on the crystal's structure and ground state.", "An estimate puts this formula's other structure higher. It rests on a stored DFT result in the DFT code's r²SCAN."]}, "run_times": {"this_property": ["r²SCAN single point with independent-particle optics (4 atoms, 500 k-points, 33 empty bands): 48 s on 4 vCPUs (AMD EPYC)."]}}